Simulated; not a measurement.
{"formula": "GaAsO3", "space_group": "Cm", "property": "effective masses", "method": {"name": "r²SCAN without spin–orbit coupling or phonons, as the bare bands' conductivity masses, averaged over each edge's carriers at 300 K", "program": "The DFT code and BoltzTraP2 26.3.1", "known_error": "In our tests against HSE06 with spin–orbit coupling, r²SCAN's mean masses were 8% off for the electrons of 12 semiconductors and 13% off for the holes of nine, which were mostly too light."}, "notes": ["A carrier's mass is the harmonic mean over directions.", "The distance to the next band is the least at one k-point, among the states within 0.1 eV of the edge.", "Coordinates of k are in the reciprocal axes of the conventional cell.", "The remaining notes are on the crystal's structure and ground state.", "The gap in r²SCAN is typically 20 to 30% too narrow, by our tests."], "caution": "Some of these results are doubtful; see the notes after them.", "values": {"electron_mass_mₑ": 0.38, "electron_masses_by_direction_mₑ": {"at 20° from the normal to the ab plane": 0.36, "along b": 0.38, "at 20° from a": 0.41}, "electron_density_of_states_mass_mₑ": 0.38, "effective_density_of_conduction_states_at_300_K_per_cm3": 5.8e+18, "conduction_bottom_at": "Γ", "distance_to_the_next_conduction_band_eV": 2.03, "hole_mass_mₑ": 1.9, "hole_masses_by_direction_mₑ": {"at 18° from [101]": 1.5, "along b": 1.5, "at 5° from [10−1]": 3.4}, "hole_density_of_states_mass_mₑ": 2.0, "effective_density_of_valence_states_at_300_K_per_cm3": 7e+19, "valence_top_at": "zone-boundary point k = (1, 0, −0.5)", "distance_to_the_next_valence_band_eV": 0.84}, "structure": {"cell": {"a": 5.861, "b": 5.495, "c": 3.886, "beta": 94.33}, "sites": [["Ga", "2a", 0, 0, 0], ["As", "2a", 0.3795, 0, 0.6306], ["O", "2a", 0.0774, 0, 0.4819], ["O", "4b", 0.3059, 0.2284, 0.9389]], "relaxed_in": "r²SCAN", "starting_structure": "a calculated one from the Alexandria database"}, "ground_state": {"method": "r²SCAN", "program": "dft", "energy_above_hull_meV_per_atom": 86, "magnetic_order": "none"}, "notes_on_the_results": {"notes": ["HSE06 puts the valence top near k = (0.3, 0.26, 0.34), so the holes' masses may differ from these.", "The remaining notes are on the crystal's structure and ground state.", "The crystal's relaxation moved far from the starting structure."]}, "run_times": {"this_property": ["r²SCAN single point with band energies, 5 runs (5 atoms, 144 k-points): from 9 s to 17 s (both of those: bands at 320 k-points) on 4 vCPUs (AMD EPYC), summing to 61 s.", "BoltzTraP2, band interpolation and Boltzmann transport (5 atoms, 3 bands, 728 irreducible k-points): 18 s on 4 vCPUs (AMD EPYC).", "Together these used 5.3 vCPU-minutes."]}}